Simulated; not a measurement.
{"formula": "Nb2C", "space_group": "P-3m1", "property": "barrier to an atom's migration", "of": {"atom": "Nb", "mechanism": "vacancy", "path": "the easiest"}, "method": {"name": "r²SCAN in a supercell, on paths from nudged elastic bands in the learned potential PET-MAD", "program": "The DFT code, with UPET 0.3.1 and ASE 3.30 for the paths", "known_error": ""}, "notes": ["The barrier is the least energy, above the lowest form of one isolated vacancy, at which the hops that were found join into an endless path. The energy to make the vacancy, its binding to other defects, and zero-point motion are left out.", "The supercell has 54 atoms and repeats every 9.4 Å, with the crystal's lattice held. The vacancy is neutral, since the crystal is a metal.", "The potential's own figures and the size corrections come from structures that the learned potential PET-MAD relaxed and DFT didn't. The potential was trained on r²SCAN.", "Each energy has its own size correction, for the strain between the defect and its periodic copies, which the potential finds in a cell of 324 atoms.", "The search follows a limited number of forms and hops, and can miss a lower path.", "Fixed settings of the search for hops, unless a run says otherwise: BFGS relaxes the defect's forms to 0.015 eV/Å or for 150 steps, whichever comes first. Each hop is first relaxed halfway along, in up to 5 of the roomiest ways past the atoms in between. Only hops that may bear on a barrier, and a few more, get a band, by one of those ways. Another way gets one only if its middle lies below that band's top, so a lower way can be missed. A band starts with 5 to 9 images between its ends, and has springs of 1 eV/Å² and the improved tangent. FIRE moves it to 0.3 eV/Å or for 25 steps, and then, with its top image climbing and looser limits for the others, to 0.04 eV/Å or for 80 steps. A band that passes a resting place is split there. A top image that hasn't settled is then moved on its own, by BFGS. A hop is given up if its ends relax to other places, if over 0.12 eV/Å is left on its top image, or if an atom jumps over 2.2 Å between images. In a larger cell BFGS relaxes each form and saddle to 0.01 eV/Å or for 110 steps, with a saddle kept from moving along its unstable mode, or along its band if none is found. It counts as lost there if its fastest atom's distance to one of its 4 nearest neighbours changes by over 0.3 Å. Any band still running 120 minutes into the search is stopped, and so is any relaxation at 180 minutes.", "Fixed settings of the denser bands in PET-MAD: up to 12 hops that still have no saddle, and may decide the easiest path or the barrier that was asked for, get such bands from two starts, and keep the lower. Those have 7 to 35 images between their ends, whatever number the run has set, and springs of 5 eV/Å². FIRE moves them whole for up to 250 steps, and only then do their top images climb, by BFGS. They are given up 220 minutes into the search, and in this potential the search's other two limits on time are 180 minutes longer than usual.", "Fixed settings of DFT's correction of a hop: it takes up to 10 quasi-Newton steps, which start from the potential's force constants and move no atom over 0.2 Å. They end once the next is predicted to change the energy by under 0.02 eV, or 0.06 after the last that is allowed, and that change is added. A saddle whose first forces reach 0.15 eV/Å (rms) is also tested by a step off it, if any step is left.", "The remaining notes are on the crystal's structure and ground state.", "A real form can lie above another if it is made at high pressure or temperature. DFT can also misrank two forms, as r²SCAN puts rutile above anatase, and hcp Co above bcc."], "caution": "The crystal's structure or ground state is in some doubt; see the notes after the results.", "values": {"barrier_eV": 2.47, "path_crosses_the_crystal": "in the ab plane", "hops_calculated_in_DFT": [{"between": "two Nb sites", "length_Å": 3.08, "saddle_above_the_lowest_form_eV": 2.47}], "neighbours_of_the_moving_atom": {"at_the_limiting_saddle": "4 C at 2.92 Å and 4 Nb at 2.77 Å", "nearest_other_atom_there": "Nb at 3.42 Å", "nearest_C_there_had_they_not_moved": "2.94 Å", "nearest_C_when_it_is_on_its_lattice_site": "3 at 2.20 Å"}, "size_correction_in_the_barrier_eV": -0.03, "by_the_learned_potential_alone": {"barrier_eV": 2.83, "energies_along_the_limiting_hop_without_size_correction_eV": [0.0, 0.73, 2.38, 2.86, 2.45, 0.83, 0.04], "limiting_hop_bows_by_Å": 0.1}}, "structure": {"cell": {"a": 3.133, "c": 4.983}, "sites": [["Nb", "2d", "1/3", "2/3", 0.2504], ["C", "1a", 0, 0, 0]], "relaxed_in": "r²SCAN", "starting_structure": "a calculated one from the Materials Project"}, "ground_state": {"method": "r²SCAN", "program": "dft", "energy_above_hull_meV_per_atom": 11, "magnetic_order": "none"}, "notes_on_the_results": {"notes": ["On the potential's vacancy and saddle, r²SCAN found forces of 0.22 eV/Å (rms). Relaxing them in r²SCAN moved atoms by up to 0.07 Å. That took 1 step for the vacancy and 1 step for the saddle.", "Of 5 candidate hops, the potential has a finished band for 3. The search dropped 2 of the 5 beforehand, for lying over about 5 eV halfway or for sliding to another resting place. With no correction for the cell's size, it has the limiting hop's top at 2.86 eV. The lowest hops that this calculation left to the potential are one of 3.13 Å along a, with its top at 3.34 eV; one of 3.08 Å, at 4.51 eV.", "Joining hops into one network in all three directions takes 4.48 eV, by a calculation that rests partly on structures which only the potential relaxed.", "In the supercell the potential has 2.86 eV for the saddle that limits its own easiest path, and on the same structures, with no atom moved, a second potential, PET-OMat, has 2.91 eV.", "The remaining notes are on the crystal's structure and ground state.", "The crystal lies 11 meV per atom above another structure of this formula, one from the Materials Project in space group Pnma."]}, "run_times": {"this_property": ["The learned potential PET-MAD, relaxations and nudged elastic bands for a vacancy's hops, then single points of the smaller cell in PET-OMat (53 atoms, at least 3 paths, minima and saddles relaxed again with 323 atoms): 2.4 min on 16 vCPUs (AMD EPYC).", "The learned potential PET-MAD, finite-difference Hessian to precondition DFT's steps, 2 runs (53 atoms): 49 to 62 s each on 4 vCPUs (AMD EPYC).", "r²SCAN single point, 5 runs (53 atoms, 5×5×5 k-mesh): 36 to 72 s each on 16 vCPUs, summing to 4.8 min.", "Together these used 2.0 vCPU-hours."]}}